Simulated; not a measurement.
{"formula": "Ba2SeS", "space_group": "Pmmn", "property": "band gap", "method": {"name": "HSE06, without phonons or spin–orbit coupling, but for the values that name the coupling", "program": "dft", "known_error": "In our tests on 150 semiconductors to which it gave 1 to 4 eV, HSE06 missed the measured gap by 0.3 eV on average, and was up to about 1 eV too narrow in ionic ones."}, "notes": ["In our tests on 16 gaps under 4 eV, HSE06 with the coupling was 0.2 eV narrower than measured on average, and it can be 1 eV narrower in an ionic crystal.", "Coordinates of k are in the reciprocal axes of the conventional cell."], "structure": {"origin_choice": 2, "cell": {"a": 4.592, "b": 6.507, "c": 9.196}, "sites": [["Ba", "2a", 0.25, 0.25, 0.1181], ["Ba", "2a", 0.25, 0.25, 0.632], ["Se", "2b", 0.25, 0.75, 0.6264], ["S", "2b", 0.25, 0.75, 0.1232]], "relaxed_in": "r²SCAN+rVV10", "starting_structure": "a calculated one from the Open Quantum Materials Database"}, "values": {"band_gap_eV": 2.89, "gap_type": "direct", "valence_top_at": "Γ", "conduction_bottom_at": "Γ", "least_direct_gap_eV": 2.89, "band_gap_with_spin_orbit_eV": 2.79}, "ground_state": {"method": "r²SCAN+rVV10", "program": "dft", "energy_above_hull_meV_per_atom": 5, "band_gap_eV": 2.35, "magnetic_order": "none"}, "notes_on_the_results": {"notes": ["The conduction bands are as low at the zone-boundary point k = (0.5, 0, 0), to within 0.01 eV.", "The gap with spin–orbit coupling is HSE06's, less the 0.10 eV that the coupling takes from the gap in r²SCAN on this structure."]}, "run_times": {"this_property": ["HSE06 single point with band energies (8 atoms, 32 k-points, bands at 1 k-point): 19 s on 16 vCPUs (AMD EPYC).", "r²SCAN single point, 2 runs (8 atoms): 7 s (36 k-points) and 11 s (140 k-points) on 4 vCPUs (AMD EPYC).", "r²SCAN single point with band energies, 2 runs (8 atoms, 36 k-points): 8 s (bands at 15 k-points) and 17 s (bands at 78 k-points) on 4 vCPUs (AMD EPYC).", "r²SCAN+SOC single point with band energies (8 atoms, 36 k-points, with a search for the band edges over many further k-points): 9 s on 16 vCPUs (AMD EPYC).", "Together these used 10 vCPU-minutes.", "Of these, the runs added for a study of the band edges with spin–orbit coupling (methods run: r²SCAN, r²SCAN+SOC) used 5.3 vCPU-minutes.", "A calculation may also rest on runs that weren't added for it."]}}